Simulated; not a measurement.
{"formula": "Sr2CrReO6", "space_group": "Fm-3m", "property": "magnetic moments under pressure", "method": {"name": "r²SCAN+U (U = 1 eV on Cr), from cells of slightly less and more volume with the shape and atoms relaxed, at 0 K", "program": "dft", "known_error": "In our tests of r²SCAN on three strongly magnetic metals, the net moment's fall with pressure was within 12% of the measured one in two of them, but three times too small in YFe₂, and in 29 crystals whose d ln m/d ln V was 1 or more, another meta-GGA found no magnetic order in half, and typically differed by a factor of two in the rest."}, "notes": ["The values leave out spin–orbit coupling.", "The remaining notes are on the crystal's structure and ground state.", "The magnetic orders were compared without spin–orbit coupling, which is strong on Re, and can change which is lowest.", "r²SCAN+U can choose the wrong magnetic order, or give one to a crystal that really has none."], "caution": "The crystal's structure or ground state is in some doubt; see the notes after the results.", "structure": {"cell": {"a": 7.818}, "sites": [["Sr", "8c", 0.25, 0.25, 0.25], ["Cr", "4a", 0, 0, 0], ["Re", "4b", 0.5, 0.5, 0.5], ["O", "24e", 0.2508, 0, 0]], "relaxed_in": "r²SCAN+U (U = 1 eV on Cr)", "starting_structure": "a calculated one from the Materials Cloud three-dimensional crystals database, as copied in the data set Massive Atomic Diversity"}, "values": {"log_moment_slope_with_log_volume": 0.46, "hydrostatic_bulk_modulus_GPa": 186}, "measured": ["Measured: bulk modulus 170 GPa (powder, 295 K, energy-dispersive synchrotron XRD in a diamond anvil cell)."], "ground_state": {"method": "r²SCAN+U", "program": "dft", "energy_above_hull_meV_per_atom": 0, "magnetic_order": "ferrimagnetic"}, "notes_on_the_results": {"notes": ["With 2% less and more volume (steps of 0.02 in ln V), and the shape and atoms relaxed, in the same magnetic order, the pressure changes by +3.90 and −3.56 GPa, which is a bulk modulus of 186 GPa.", "The integral of the spin density's size, which is 0.45 μB per atom, changes by −0.93% when squeezed and by +0.89% when stretched, so d ln m/d ln V is 0.46. The net moment doesn't change.", "The remaining notes are on the crystal's structure and ground state.", "The crystal comes out as a metal with its U, which suits insulators: a U favours moments, and an order of charges or orbitals that would open a gap can be missed."]}, "run_times": {"this_property": ["r²SCAN+U relaxation in a fixed cell, 3 runs (10 atoms, 9×9×9 k-mesh, spin-polarised): from 9 s (2 steps) to 13 s (3 steps) on 16 vCPUs (AMD EPYC), summing to 34 s."]}}